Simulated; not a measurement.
{"formula": "SrY2GeN4", "space_group": "Cmcm", "property": "band gap", "method": {"name": "HSE06, without phonons or spin–orbit coupling, but for the values that name the coupling", "program": "dft", "known_error": "In our tests on 150 semiconductors to which it gave 1 to 4 eV, HSE06 missed the measured gap by 0.3 eV on average, and was up to about 1 eV too narrow in ionic ones."}, "notes": ["Coordinates of k are in the reciprocal axes of the conventional cell."], "structure": {"cell": {"a": 3.396, "b": 11.894, "c": 11.767}, "sites": [["Sr", "4c", 0, 0.095, 0.25], ["Y", "8f", 0, 0.3698, 0.0391], ["Ge", "4c", 0, 0.8237, 0.25], ["N", "4a", 0, 0, 0], ["N", "4c", 0, 0.4149, 0.25], ["N", "8f", 0, 0.2606, 0.621]], "relaxed_in": "r²SCAN", "starting_structure": "a calculated one from the Alexandria database"}, "values": {"band_gap_eV": 2.11, "gap_type": "indirect", "valence_top_at": "Γ", "conduction_bottom_at": "zone-boundary point k = (0, 1, 0)", "least_direct_gap_eV": 2.21, "least_direct_gap_at": "zone-boundary point k = (0, 1, 0)", "band_gap_with_spin_orbit_eV": 2.11}, "ground_state": {"method": "r²SCAN", "program": "dft", "energy_above_hull_meV_per_atom": 68, "band_gap_eV": 1.45, "magnetic_order": "none"}, "notes_on_the_results": {"notes": ["Spin–orbit coupling doesn't change the gap in r²SCAN on this structure, and so is taken not to change HSE06's."]}, "run_times": {"this_property": ["HSE06 single point (16 atoms, 96 k-points): 26 s on 16 vCPUs (AMD EPYC).", "r²SCAN+SOC single point with band energies (16 atoms, 48 k-points, with a search for the band edges over many further k-points): 15 s on 16 vCPUs (AMD EPYC).", "Together these used 11 vCPU-minutes.", "Of these, the runs added for a study of the band edges with spin–orbit coupling (methods run: r²SCAN+SOC) used 4.0 vCPU-minutes.", "A calculation may also rest on runs that weren't added for it."]}}